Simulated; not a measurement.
{"formula": "Pb2GeI6", "space_group": "R-3m", "property": "lattice thermal conductivity", "of": {"temperature_K": 300}, "method": {"name": "harmonic phonons by finite displacements in r²SCAN+rVV10", "program": "Our DFT code for the forces and phonopy 4.13 for the interpolation, with our own scripts for the force constants and sums", "known_error": "In our tests of r²SCAN, 11 of 136 crystals with a measured structure had an imaginary mode, and in 7 crystals whose lowest mode was at 20i to 73i cm⁻¹, VASP's lay within 9 cm⁻¹ of it."}, "notes": ["Wavevectors q are in the reciprocal axes of the conventional cell.", "The vibrations are calculated without spin–orbit coupling, which can shift them with such heavy atoms.", "The remaining notes are on the crystal's structure and ground state.", "Without spin–orbit coupling, the gap in r²SCAN+rVV10 of a halide of Tl or Pb is typically about 10% too narrow.", "With spin–orbit coupling a gap in r²SCAN+rVV10 is usually too narrow, so it needn't be nearer the real one than the gap without."], "caution": "Some of these results are doubtful; see the notes after them.", "structure": {"cell": {"a": 4.427, "c": 63.453}, "sites": [["Pb", "6c", 0, 0, 0.4429], ["Ge", "3a", 0, 0, 0], ["I", "6c", 0, 0, 0.0788], ["I", "6c", 0, 0, 0.1929], ["I", "6c", 0, 0, 0.3072]], "relaxed_in": "r²SCAN+rVV10", "starting_structure": "a calculated one, made by putting other elements into a structure from the Materials Project or the Crystallography Open Database and relaxing it with the learned potential PET-OMat"}, "values": {"conductivity_W_per_m_K": null}, "ground_state": {"method": "r²SCAN+rVV10", "program": "our DFT code", "energy_above_hull_meV_per_atom": 12, "magnetic_order": "none"}, "notes_on_the_results": {"notes": ["No conductivity was calculated, since the Boltzmann equation needs every phonon to be real.", "There are imaginary modes at 2 of the 4 wavevectors that were calculated. The lowest calculated mode is 41i cm⁻¹ at q = (1/2, 0, 1/2). It has 70% of its kinetic energy on Ge and 30% on I, and moves the atoms mostly perpendicular to c. Ge moves furthest. So the crystal would distort at 0 K, unless zero-point motion prevents it. Heat can make such a structure stable, which harmonic phonons can't show."]}, "run_times": {"this_property": ["Our DFT code, r²SCAN+rVV10 single point (9 atoms, 128 k-points): 25 s on 4 vCPUs (Intel Xeon).", "Our DFT code, r²SCAN+rVV10 single point, 36 runs: from 15 s (9 atoms, 128 k-points) to 1.8 min (18 atoms, 64 k-points) on 16 vCPUs, summing to 27 min.", "Our DFT code, r²SCAN DFPT permittivity and Born charges with their ground state (9 atoms, 49 k-points, further k-points of its own for the field's response): 22 s on 16 vCPUs (Intel Xeon).", "phonopy, phonon spectrum and thermal properties from given force constants (9 atoms): 3 s on 4 vCPUs (AMD EPYC).", "phonopy, phonon density of states from given force constants (9 atoms): 2 s on 4 vCPUs (AMD EPYC).", "Together these used 7.3 vCPU-hours."]}}